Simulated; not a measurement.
{"formula": "Ba2CuMo2F14", "space_group": "C2/c", "property": "band gap", "method": {"name": "HSE06, without phonons or spin–orbit coupling", "program": "dft", "known_error": "In our tests on 44 magnetic insulators of 3d metals, HSE06 missed the measured gap, mostly an edge of absorption, by 0.7 eV on average, and was usually too wide."}, "notes": ["Excitations within a partly filled d shell can absorb light far below this gap.", "An atomic sphere holds only a third to three quarters of a 4d or 5d ion's spin.", "Coordinates of k are in the reciprocal axes of the conventional cell.", "The remaining notes are on the crystal's structure and ground state.", "The gap in r²SCAN+U may be too narrow, but a U on Mo or W can also open a gap in a crystal that is really a metal.", "r²SCAN+U can choose the wrong magnetic order, or give one to a crystal that really has none."], "caution": "The crystal's structure or ground state is in some doubt; see the notes after the results.", "structure": {"cell": {"a": 14.283, "b": 5.253, "c": 15.427, "beta": 93.82}, "sites": [["Ba", "8f", 0.1823, 0.4318, 0.1236], ["Cu", "4a", 0, 0, 0], ["Mo", "8f", 0.1198, 0.4707, 0.374], ["F", "8f", 0.0061, 0.4337, 0.6591], ["F", "8f", 0.0614, 0.0752, 0.1044], ["F", "8f", 0.077, 0.3094, 0.486], ["F", "8f", 0.1365, 0.1732, 0.3062], ["F", "8f", 0.1415, 0.2252, 0.948], ["F", "8f", 0.1808, 0.3451, 0.7783], ["F", "8f", 0.2502, 0.0929, 0.5791]], "relaxed_in": "r²SCAN+U (U = 2.7 eV on Mo)", "starting_structure": "a calculated one from the Materials Project"}, "values": {"band_gap_eV": 2.56, "gap_type": "direct", "valence_top_at": "Γ", "conduction_bottom_at": "Γ", "least_direct_gap_eV": 2.56, "sizes_of_the_largest_moments_within_atomic_spheres_μB": {"Mo": 1.05, "Cu": 0.79}}, "ground_state": {"method": "r²SCAN+U", "program": "dft", "energy_above_hull_meV_per_atom": 49, "band_gap_eV": 1.96, "magnetic_order": "ferrimagnetic", "kind_of_order_is_decided_in_this_method": false}, "notes_on_the_results": {"notes": ["Both edges belong to the majority spin.", "The valence bands are as high at the zone-boundary point k = (0.5, 0.5, −0.5), to within 0.01 eV.", "The remaining notes are on the crystal's structure and ground state.", "The magnetic order is undecided, since the lowest states are too close to rank with confidence."]}, "run_times": {"this_property": ["HSE06 single point with band energies (38 atoms, 12 k-points, bands at 3 k-points, spin-polarised): 72 s on 32 vCPUs (AMD EPYC)."]}}